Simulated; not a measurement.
{"material": "TiNi on Ge(110)", "family": "metallic compounds on silicon and germanium", "design": {"semiconductor": "Ge", "face": "(110)", "contact": "TiNi"}, "name": "TiNi on Ge(110)", "semiconductor": "Ge", "semiconductor_face": "(110)", "contact": "TiNi", "contact_structure": "relaxed from COD 9010010", "contact_space_group": "P2_1/m", "spin": "none, so any magnetic order is left out", "terminating_element": null, "segregated_element": null, "method": "Periodic cells of alternating semiconductor and contact, each with two interfaces and its own orientation of the contact, which takes the strain. The learned potential PET-MAD chose each cell's endings and arrangement. Our DFT code then relaxed all but the semiconductor's middle in r²SCAN (PAW, 480 eV). A barrier joins r²SCAN's Fermi level to the bulk's HSE06 band edges through the electrostatic potential in that middle, with spin–orbit coupling in the valence edge. It and the interface energy are means of the cell's two interfaces. The interface energy is against the bulk semiconductor and the strained contact, whose strain energy is the learned potential's, at the chemical potentials given, which are in the middle of any range that is left free, and against the pure element for any added atoms. That with no reservoir has each cell at the potentials that favour it least, of those that the two crystals allow. A relaxation has settled once its forces are under 0.12 eV/Å and the next step promises under 0.03 eV, or once they are under 0.35 eV/Å and two steps have gained under 0.03 eV.", "check_against_measurements": {"summary": "This method failed its comparison with measurements on such contacts. Against published barriers of 12 compound contacts on Si and Ge, half of them sputtered nitrides and most with one reading, it was 0.30 eV off (root mean square). The difference between two contacts was 0.36 eV off, which is worse than the 0.26 eV of predicting none, and had the right sign in only 7 of 18 pairs that differ by 0.2 eV or more. Three of the nitrides, including the worst miss, had an amorphous layer at the interface, which the calculation lacks, but it fails without them too. SiGe and interface energies are unchecked. So these values are this method's, and aren't known to be a real contact's.", "properties": {}}, "known_limit": "In the comparison with measurements, six of the seven contacts on Ge whose electron barriers were calculated under 0.35 eV measure 0.49 to 0.60 eV. So a low calculated electron barrier on Ge, or a high one for holes, is probably not a real contact's.", "notes": ["every interface is clean and at 0 K; the search lets the outer 3 to 4 Å of each crystal mix, which for a reactive metal can take up most or all of the contact, as that may be only 11 Å thick", "the search is short and can miss the lowest arrangement, and the barriers have no image lowering or band bending", "the k-mesh is shifted to leave out the zone's centre, so states at a band's very edge aren't sampled; a negative barrier means that the Fermi level lies in the band, and its size is rough", "VASP supplied the band edges' small steps from the k-mesh to the true extrema, and the spin–orbit shift"], "caution": "Some of these results are doubtful; see the notes after them.", "electron_barrier_eV": 0.49, "hole_barrier_eV": 0.16, "hse06_band_gap_eV": 0.65, "interface_energy_J_per_m2": 0.42, "interface_energy_with_no_reservoir_J_per_m2": 0.52, "values_are": "means over the cells", "cells_without_a_result": 0, "barrier_standard_error_eV": 0.16, "barrier_standard_error_is": "from the difference between a cell's two interfaces", "chemical_potentials_against_the_elements_eV": {"Ge": 0.0, "Ti": -0.41, "Ni": -0.41}, "cells": [{"contact_face": "(001)", "contact_strains_percent": [1.0, -2.3], "area_angstrom2": 45.6, "formula": "Ge52Ni25Ti27", "electron_barrier_eV": 0.53, "hole_barrier_eV": 0.13, "interface_energy_J_per_m2": 0.34, "rough_electron_barriers_at_the_semiconductors_upper_and_lower_faces_from_the_field_in_its_middle_eV": [0.2, 0.85], "depth_of_the_deepest_atom_whose_bonding_differs_from_the_bulks_angstrom": 3.8, "k_mesh": [4, 4, 1], "largest_force_eV_per_angstrom": 0.051, "relaxation_settled": true, "thickest_mixed_layer_angstrom": 1.7, "contact_atoms": 52, "contact_atoms_over_3.6_angstrom_from_the_semiconductors": 32, "structure_from_the_learned_potential": {"lattice_angstrom": [[4.013, 5.676, 0.0], [-4.013, 5.676, 0.0], [1.83, 1.062, 40.385]], "species": ["Ti", "Ti", "Ti", "Ti", "Ni", "Ni", "Ni", "Ni", "Ni", "Ni", "Ni", "Ni", "Ti", "Ti", "Ti", "Ti", "Ge", "Ge", "Ge", "Ge", "Ti", "Ge", "Ni", "Ge", "Ge", "Ge", "Ge", "Ge", "Ge", "Ge", "Ge", "Ge", "Ge", "Ge", "Ge", "Ge", "Ge", "Ge", "Ge", "Ge", "Ge", "Ge", "Ge", "Ge", "Ge", "Ge", "Ge", "Ge", "Ge", "Ge", "Ge", "Ge", "Ge", "Ge", "Ge", "Ge", "Ge", "Ge", "Ge", "Ge", "Ge", "Ge", "Ge", "Ge", "Ge", "Ge", "Ti", "Ti", "Ge", "Ge", "Ge", "Ge", "Ti", "Ti", "Ti", "Ti", "Ni", "Ni", "Ni", "Ni", "Ni", "Ni", "Ni", "Ni", "Ti", "Ti", "Ti", "Ti", "Ti", "Ti", "Ti", "Ti", "Ni", "Ni", "Ni", "Ni", "Ni", "Ni", "Ni", "Ni", "Ti", "Ti", "Ti", "Ti"], "cartesian_positions_angstrom": [[-1.816, 5.673, -15.89], [2.153, 5.686, -15.87], [2.145, 8.514, -15.755], [-1.808, 8.521, -15.74], [0.162, 10.054, -15.18], [0.172, 4.247, -15.188], [0.174, 7.007, -15.191], [0.161, 1.367, -15.179], [-1.845, 4.322, -13.775], [2.178, 4.388, -13.752], [-1.851, 6.94, -13.778], [2.182, 7.009, -13.718], [0.148, 8.528, -13.12], [0.18, 2.793, -13.03], [0.151, 5.637, -12.842], [0.209, 11.343, -12.556], [-1.802, 4.052, -11.463], [-1.742, 7.214, -11.482], [2.138, 4.148, -11.435], [2.058, 7.106, -11.38], [0.222, 8.598, -10.068], [-0.051, 1.4, -9.65], [-2.242, 5.612, -9.768], [1.748, 4.154, -9.005], [-1.509, 7.465, -8.44], [2.088, 8.232, -8.224], [0.057, 10.474, -8.278], [-0.584, 4.675, -8.245], [-2.007, 7.095, -6.02], [2.007, 7.095, -6.02], [-4.013, 5.676, -6.02], [0.0, 5.676, -6.02], [0.0, 9.932, -4.013], [0.0, 4.257, -4.013], [-2.007, 8.514, -4.013], [-2.007, 2.838, -4.013], [-2.007, 7.095, -2.007], [2.007, 7.095, -2.007], [-4.013, 5.676, -2.007], [0.0, 5.676, -2.007], [0.0, 9.932, 0.0], [0.0, 4.257, 0.0], [-2.007, 8.514, 0.0], [-2.007, 2.838, 0.0], [-2.007, 7.095, 2.007], [2.007, 7.095, 2.007], [-4.013, 5.676, 2.007], [0.0, 5.676, 2.007], [0.0, 9.932, 4.013], [0.0, 4.257, 4.013], [-2.007, 8.514, 4.013], [-2.007, 2.838, 4.013], [-2.007, 7.095, 6.02], [2.007, 7.095, 6.02], [-4.013, 5.676, 6.02], [0.0, 5.676, 6.02], [-0.001, 9.88, 7.98], [-0.001, 4.205, 7.979], [2.006, 8.465, 8.085], [-2.008, 8.465, 8.084], [0.002, 11.296, 9.96], [0.001, 5.622, 9.959], [2.008, 7.213, 10.209], [-2.006, 7.214, 10.209], [0.002, 9.74, 11.932], [0.004, 4.066, 11.932], [-0.002, 7.077, 12.201], [-0.002, 1.405, 12.2], [2.003, 5.471, 13.401], [-2.012, 5.47, 13.4], [-2.007, 8.087, 13.615], [2.006, 8.09, 13.611], [-0.001, 4.023, 14.722], [-0.001, 9.698, 14.723], [0.006, 6.868, 15.252], [-0.003, 1.193, 15.253], [-2.008, 5.338, 15.774], [2.006, 5.321, 15.775], [-2.007, 8.394, 15.884], [2.006, 8.41, 15.88], [-0.002, 5.359, 17.257], [-0.003, 11.032, 17.257], [-0.001, 8.359, 17.3], [-0.003, 2.687, 17.3], [-2.009, 6.852, 17.843], [2.007, 6.852, 17.831], [2.004, 4.035, 17.989], [-2.01, 4.037, 17.985], [-0.008, 2.603, 19.878], [-0.002, 5.426, 19.865], [0.0, 8.278, 19.876], [-0.005, 11.101, 19.869], [-2.011, 4.022, 20.507], [-2.012, 6.849, 20.42], [2.003, 3.995, 20.515], [2.004, 6.838, 20.408], [-0.009, 1.178, 21.978], [-0.009, 4.015, 22.064], [-0.003, 6.848, 21.972], [-0.002, 9.678, 22.067], [2.001, 8.242, 22.588], [-2.02, 5.423, 22.612], [-2.015, 8.246, 22.638], [2.007, 5.414, 22.596]]}, "structure_relaxed_in_r2scan": {"lattice_angstrom": [[4.013, 5.676, 0.0], [-4.013, 5.676, 0.0], [1.857, 0.89, 40.344]], "species": ["Ti", "Ti", "Ti", "Ti", "Ni", "Ni", "Ni", "Ni", "Ni", "Ni", "Ni", "Ni", "Ti", "Ti", "Ti", "Ti", "Ge", "Ge", "Ge", "Ge", "Ti", "Ge", "Ni", "Ge", "Ge", "Ge", "Ge", "Ge", "Ge", "Ge", "Ge", "Ge", "Ge", "Ge", "Ge", "Ge", "Ge", "Ge", "Ge", "Ge", "Ge", "Ge", "Ge", "Ge", "Ge", "Ge", "Ge", "Ge", "Ge", "Ge", "Ge", "Ge", "Ge", "Ge", "Ge", "Ge", "Ge", "Ge", "Ge", "Ge", "Ge", "Ge", "Ge", "Ge", "Ge", "Ge", "Ti", "Ti", "Ge", "Ge", "Ge", "Ge", "Ti", "Ti", "Ti", "Ti", "Ni", "Ni", "Ni", "Ni", "Ni", "Ni", "Ni", "Ni", "Ti", "Ti", "Ti", "Ti", "Ti", "Ti", "Ti", "Ti", "Ni", "Ni", "Ni", "Ni", "Ni", "Ni", "Ni", "Ni", "Ti", "Ti", "Ti", "Ti"], "cartesian_positions_angstrom": [[-1.841, 5.685, -15.841], [2.121, 5.698, -15.817], [2.15, 8.526, -15.747], [-1.867, 8.533, -15.742], [0.134, 10.006, -15.195], [0.149, 4.269, -15.182], [0.146, 7.081, -15.185], [0.139, 1.339, -15.208], [-1.87, 4.322, -13.766], [2.153, 4.365, -13.742], [-1.875, 6.967, -13.769], [2.167, 7.048, -13.714], [0.125, 8.553, -13.076], [0.15, 2.797, -13.063], [0.139, 5.674, -12.884], [0.148, 11.345, -12.498], [-1.755, 4.088, -11.445], [-1.766, 7.207, -11.467], [2.073, 4.104, -11.431], [2.035, 7.184, -11.359], [0.193, 8.674, -10.042], [-0.056, 1.376, -9.573], [-2.241, 5.613, -9.757], [1.725, 4.112, -9.02], [-1.474, 7.46, -8.428], [2.076, 8.24, -8.217], [0.024, 10.488, -8.268], [-0.592, 4.666, -8.223], [-2.007, 7.095, -6.02], [2.007, 7.095, -6.02], [-4.013, 5.676, -6.02], [0.0, 5.676, -6.02], [0.0, 9.932, -4.013], [0.0, 4.257, -4.013], [-2.007, 8.514, -4.013], [-2.007, 2.838, -4.013], [-2.007, 7.095, -2.007], [2.007, 7.095, -2.007], [-4.013, 5.676, -2.007], [0.0, 5.676, -2.007], [0.0, 9.932, 0.0], [0.0, 4.257, 0.0], [-2.007, 8.514, 0.0], [-2.007, 2.838, 0.0], [-2.007, 7.095, 2.007], [2.007, 7.095, 2.007], [-4.013, 5.676, 2.007], [0.0, 5.676, 2.007], [0.0, 9.932, 4.013], [0.0, 4.257, 4.013], [-2.007, 8.514, 4.013], [-2.007, 2.838, 4.013], [-2.007, 7.095, 6.02], [2.007, 7.095, 6.02], [-4.013, 5.676, 6.02], [0.0, 5.676, 6.02], [-0.003, 9.849, 7.959], [-0.003, 4.174, 7.959], [2.004, 8.44, 8.078], [-2.01, 8.44, 8.078], [-0.005, 11.266, 9.929], [-0.005, 5.59, 9.929], [2.002, 7.139, 10.192], [-2.012, 7.139, 10.192], [-0.005, 9.738, 11.939], [-0.005, 4.062, 11.939], [-0.006, 7.055, 12.181], [-0.006, 1.379, 12.181], [2.0, 5.608, 13.414], [-2.013, 5.608, 13.415], [-2.013, 8.255, 13.543], [2.001, 8.256, 13.541], [-0.007, 4.164, 14.699], [-0.006, 9.84, 14.698], [-0.005, 7.001, 15.266], [-0.008, 1.325, 15.266], [-2.013, 5.485, 15.782], [2.0, 5.48, 15.781], [-2.014, 8.501, 15.84], [2.0, 8.506, 15.838], [-0.007, 5.481, 17.26], [-0.007, 11.15, 17.259], [-0.006, 8.461, 17.302], [-0.007, 2.789, 17.302], [-2.017, 6.959, 17.804], [2.002, 6.959, 17.799], [1.999, 4.13, 17.948], [-2.013, 4.131, 17.949], [-0.01, 2.606, 19.866], [-0.006, 5.435, 19.867], [-0.005, 8.28, 19.862], [-0.009, 11.11, 19.868], [-2.014, 4.01, 20.456], [-2.016, 6.837, 20.393], [2.0, 3.991, 20.456], [2.002, 6.838, 20.388], [-0.01, 1.168, 21.98], [-0.008, 4.005, 22.029], [-0.004, 6.836, 21.973], [-0.006, 9.666, 22.027], [1.998, 8.224, 22.567], [-2.022, 5.394, 22.589], [-2.014, 8.22, 22.592], [2.008, 5.388, 22.554]]}}, {"contact_face": "(011)", "contact_strains_percent": [-2.0, -2.3], "area_angstrom2": 68.3, "formula": "Ge78Ni35Ti34", "electron_barrier_eV": 0.45, "hole_barrier_eV": 0.2, "interface_energy_J_per_m2": 0.5, "k_mesh": [6, 2, 1], "largest_force_eV_per_angstrom": 0.041, "relaxation_settled": true, "thickest_mixed_layer_angstrom": 1.4, "contact_atoms": 69, "contact_atoms_over_3.6_angstrom_from_the_semiconductors": 38, "structure_from_the_learned_potential": {"lattice_angstrom": [[0.0, 5.676, 0.0], [-12.04, 0.0, 0.0], [0.129, -0.045, 38.709]], "species": ["Ni", "Ni", "Ni", "Ni", "Ti", "Ti", "Ti", "Ti", "Ti", "Ti", "Ti", "Ti", "Ni", "Ni", "Ni", "Ni", "Ge", "Ge", "Ni", "Ni", "Ge", "Ge", "Ni", "Ge", "Ge", "Ti", "Ge", "Ge", "Ge", "Ge", "Ge", "Ge", "Ge", "Ge", "Ge", "Ge", "Ge", "Ge", "Ge", "Ge", "Ge", "Ge", "Ge", "Ge", "Ge", "Ge", "Ge", "Ge", "Ge", "Ge", "Ge", "Ge", "Ge", "Ge", "Ge", "Ge", "Ge", "Ge", "Ge", "Ge", "Ge", "Ge", "Ge", "Ge", "Ge", "Ge", "Ge", "Ge", "Ge", "Ge", "Ge", "Ge", "Ge", "Ge", "Ge", "Ge", "Ge", "Ge", "Ge", "Ge", "Ge", "Ge", "Ge", "Ge", "Ge", "Ge", "Ge", "Ge", "Ge", "Ge", "Ge", "Ge", "Ti", "Ge", "Ge", "Ge", "Ge", "Ni", "Ge", "Ni", "Ge", "Ni", "Ni", "Ti", "Ti", "Ti", "Ti", "Ti", "Ti", "Ti", "Ti", "Ni", "Ni", "Ni", "Ni", "Ni", "Ni", "Ni", "Ni", "Ti", "Ti", "Ti", "Ti", "Ti", "Ti", "Ti", "Ti", "Ni", "Ni", "Ni", "Ni", "Ni", "Ni", "Ni", "Ni", "Ti", "Ti", "Ti", "Ti", "Ti", "Ti", "Ti", "Ti", "Ni", "Ni", "Ni", "Ni"], "cartesian_positions_angstrom": [[-2.496, 1.402, -16.148], [-8.538, 5.686, -16.094], [-2.482, 3.856, -16.177], [-8.487, 3.264, -16.188], [-6.946, 1.653, -15.334], [-0.892, 5.469, -15.282], [-0.591, 2.726, -14.843], [-10.031, 1.595, -14.935], [-6.717, 4.405, -14.698], [-3.973, 5.499, -14.85], [-4.272, 2.62, -14.565], [-10.17, 4.449, -14.43], [-2.195, 1.34, -13.714], [-2.388, 4.022, -13.658], [-8.257, 0.375, -13.594], [-8.432, 2.931, -13.62], [-5.853, 0.689, -13.207], [-11.753, 0.711, -13.183], [-6.218, 2.782, -12.427], [-0.1, 4.291, -12.384], [-4.442, 4.226, -12.318], [-10.402, 2.703, -12.29], [-4.009, 1.742, -12.115], [-7.77, 4.405, -11.975], [-1.684, 2.696, -11.85], [-2.111, 5.611, -11.84], [-6.057, 1.69, -10.289], [-11.918, 5.397, -10.206], [-10.094, 1.422, -10.13], [-4.154, 0.025, -10.087], [-8.001, 0.13, -10.012], [-1.893, 1.347, -9.76], [-6.04, 2.83, -8.075], [-10.009, 2.794, -8.07], [-8.024, 4.291, -8.05], [-4.064, 4.272, -8.05], [-11.974, 4.239, -8.036], [-1.995, 2.922, -7.937], [-2.007, 1.419, -6.02], [-10.033, 1.419, -6.02], [-6.02, 1.419, -6.02], [0.0, 0.0, -6.02], [-8.027, 0.0, -6.02], [-4.013, 0.0, -6.02], [0.0, 4.257, -4.013], [-8.027, 4.257, -4.013], [-4.013, 4.257, -4.013], [-10.033, 2.838, -4.013], [-6.02, 2.838, -4.013], [-2.007, 2.838, -4.013], [-10.033, 1.419, -2.007], [-6.02, 1.419, -2.007], [-2.007, 1.419, -2.007], [-8.027, 0.0, -2.007], [-4.013, 0.0, -2.007], [0.0, 0.0, -2.007], [-8.027, 4.257, 0.0], [-4.013, 4.257, 0.0], [0.0, 4.257, 0.0], [-6.02, 2.838, 0.0], [-2.007, 2.838, 0.0], [-10.033, 2.838, 0.0], [-6.02, 1.419, 2.007], [-2.007, 1.419, 2.007], [-10.033, 1.419, 2.007], [-4.013, 0.0, 2.007], [0.0, 0.0, 2.007], [-8.027, 0.0, 2.007], [-4.013, 4.257, 4.013], [0.0, 4.257, 4.013], [-8.027, 4.257, 4.013], [-2.007, 2.838, 4.013], [-10.033, 2.838, 4.013], [-6.02, 2.838, 4.013], [-2.007, 1.419, 6.02], [-10.033, 1.419, 6.02], [-6.02, 1.419, 6.02], [0.0, 0.0, 6.02], [-8.027, 0.0, 6.02], [-4.013, 0.0, 6.02], [-8.036, 4.123, 7.906], [-5.949, 2.868, 8.003], [-2.014, 2.84, 8.046], [-10.096, 2.787, 8.033], [-0.022, 4.26, 8.05], [-3.98, 4.345, 8.149], [-8.044, 5.521, 9.857], [-5.992, 1.463, 10.011], [-1.984, 1.442, 10.072], [-10.141, 1.41, 10.084], [-0.034, 5.604, 10.136], [-4.002, 0.058, 10.283], [-8.194, 1.623, 11.641], [-7.847, 4.334, 12.122], [-1.837, 2.684, 12.188], [-12.011, 4.325, 12.311], [-5.904, 2.661, 12.325], [-0.592, 0.815, 13.003], [-4.05, 5.646, 12.915], [-6.509, 0.46, 13.062], [-10.147, 1.23, 13.135], [-9.901, 3.769, 13.258], [-3.894, 3.109, 13.31], [-2.071, 4.419, 14.216], [-8.044, 2.577, 14.312], [-8.379, 5.413, 14.509], [-2.37, 1.544, 14.537], [-11.792, 2.659, 14.504], [-5.669, 4.324, 14.576], [-11.474, 5.389, 14.84], [-5.376, 1.55, 14.854], [-9.853, 1.324, 15.72], [-9.903, 3.791, 15.848], [-3.817, 5.624, 15.77], [-3.854, 3.181, 15.884], [-7.43, 3.901, 16.328], [-1.402, 3.12, 16.314], [-7.428, 1.222, 16.375], [-1.419, 5.734, 16.381], [-5.728, 2.631, 17.622], [-5.747, 5.449, 17.429], [-11.748, 4.353, 17.63], [-11.776, 1.54, 17.399], [-2.972, 4.396, 17.918], [-3.04, 1.54, 17.596], [-9.077, 5.442, 17.574], [-8.998, 2.577, 17.873], [-1.3, 2.883, 18.882], [-1.341, 5.954, 18.969], [-7.328, 4.095, 18.876], [-7.372, 1.022, 18.965], [-4.899, 4.105, 19.5], [-4.85, 1.037, 19.4], [-10.867, 5.952, 19.386], [-10.906, 2.895, 19.49], [-3.229, 2.603, 20.485], [-3.155, 5.447, 20.805], [-9.228, 4.396, 20.464], [-9.167, 1.542, 20.776], [-0.484, 4.359, 20.701], [-0.416, 1.552, 20.967], [-6.467, 5.429, 20.994], [-6.485, 2.624, 20.681], [-10.829, 3.19, 22.103], [-10.791, 5.713, 21.96], [-4.853, 3.875, 22.112], [-4.775, 1.247, 21.964]]}, "structure_relaxed_in_r2scan": {"lattice_angstrom": [[0.0, 5.676, 0.0], [-12.04, 0.0, 0.0], [0.203, -0.067, 38.654]], "species": ["Ni", "Ni", "Ni", "Ni", "Ti", "Ti", "Ti", "Ti", "Ti", "Ti", "Ti", "Ti", "Ni", "Ni", "Ni", "Ni", "Ge", "Ge", "Ni", "Ni", "Ge", "Ge", "Ni", "Ge", "Ge", "Ti", "Ge", "Ge", "Ge", "Ge", "Ge", "Ge", "Ge", "Ge", "Ge", "Ge", "Ge", "Ge", "Ge", "Ge", "Ge", "Ge", "Ge", "Ge", "Ge", "Ge", "Ge", "Ge", "Ge", "Ge", "Ge", "Ge", "Ge", "Ge", "Ge", "Ge", "Ge", "Ge", "Ge", "Ge", "Ge", "Ge", "Ge", "Ge", "Ge", "Ge", "Ge", "Ge", "Ge", "Ge", "Ge", "Ge", "Ge", "Ge", "Ge", "Ge", "Ge", "Ge", "Ge", "Ge", "Ge", "Ge", "Ge", "Ge", "Ge", "Ge", "Ge", "Ge", "Ge", "Ge", "Ge", "Ge", "Ti", "Ge", "Ge", "Ge", "Ge", "Ni", "Ge", "Ni", "Ge", "Ni", "Ni", "Ti", "Ti", "Ti", "Ti", "Ti", "Ti", "Ti", "Ti", "Ni", "Ni", "Ni", "Ni", "Ni", "Ni", "Ni", "Ni", "Ti", "Ti", "Ti", "Ti", "Ti", "Ti", "Ti", "Ti", "Ni", "Ni", "Ni", "Ni", "Ni", "Ni", "Ni", "Ni", "Ti", "Ti", "Ti", "Ti", "Ti", "Ti", "Ti", "Ti", "Ni", "Ni", "Ni", "Ni"], "cartesian_positions_angstrom": [[-2.507, 1.385, -16.128], [-8.559, 5.721, -16.067], [-2.493, 3.886, -16.172], [-8.526, 3.258, -16.15], [-6.94, 1.681, -15.286], [-0.895, 5.473, -15.225], [-0.584, 2.73, -14.848], [-10.053, 1.601, -14.883], [-6.736, 4.405, -14.688], [-3.994, 5.533, -14.762], [-4.312, 2.656, -14.535], [-10.188, 4.422, -14.356], [-2.219, 1.428, -13.708], [-2.347, 3.989, -13.696], [-8.331, 0.376, -13.61], [-8.45, 2.917, -13.582], [-5.931, 0.657, -13.138], [-11.795, 0.754, -13.132], [-6.186, 2.816, -12.456], [-0.101, 4.289, -12.38], [-4.342, 4.179, -12.229], [-10.425, 2.685, -12.238], [-4.053, 1.673, -12.126], [-7.714, 4.448, -11.98], [-1.78, 2.734, -11.76], [-2.123, 5.64, -11.893], [-6.064, 1.704, -10.305], [-11.899, 5.377, -10.214], [-10.088, 1.413, -10.103], [-4.117, 0.046, -10.08], [-7.982, 0.126, -9.987], [-1.833, 1.298, -9.734], [-6.031, 2.832, -8.078], [-10.018, 2.795, -8.05], [-8.029, 4.276, -8.039], [-4.065, 4.287, -8.054], [-11.98, 4.242, -8.034], [-2.003, 2.919, -7.935], [-2.007, 1.419, -6.02], [-10.033, 1.419, -6.02], [-6.02, 1.419, -6.02], [0.0, 0.0, -6.02], [-8.027, 0.0, -6.02], [-4.013, 0.0, -6.02], [0.0, 4.257, -4.013], [-8.027, 4.257, -4.013], [-4.013, 4.257, -4.013], [-10.033, 2.838, -4.013], [-6.02, 2.838, -4.013], [-2.007, 2.838, -4.013], [-10.033, 1.419, -2.007], [-6.02, 1.419, -2.007], [-2.007, 1.419, -2.007], [-8.027, 0.0, -2.007], [-4.013, 0.0, -2.007], [0.0, 0.0, -2.007], [-8.027, 4.257, 0.0], [-4.013, 4.257, 0.0], [0.0, 4.257, 0.0], [-6.02, 2.838, 0.0], [-2.007, 2.838, 0.0], [-10.033, 2.838, 0.0], [-6.02, 1.419, 2.007], [-2.007, 1.419, 2.007], [-10.033, 1.419, 2.007], [-4.013, 0.0, 2.007], [0.0, 0.0, 2.007], [-8.027, 0.0, 2.007], [-4.013, 4.257, 4.013], [0.0, 4.257, 4.013], [-8.027, 4.257, 4.013], [-2.007, 2.838, 4.013], [-10.033, 2.838, 4.013], [-6.02, 2.838, 4.013], [-2.007, 1.419, 6.02], [-10.033, 1.419, 6.02], [-6.02, 1.419, 6.02], [0.0, 0.0, 6.02], [-8.027, 0.0, 6.02], [-4.013, 0.0, 6.02], [-8.052, 4.139, 7.911], [-5.974, 2.864, 8.012], [-2.017, 2.844, 8.03], [-10.09, 2.773, 8.045], [-0.02, 4.246, 8.038], [-3.992, 4.329, 8.14], [-7.99, 5.515, 9.882], [-5.994, 1.426, 10.0], [-1.976, 1.457, 10.054], [-10.15, 1.361, 10.091], [-0.047, 5.581, 10.119], [-3.988, 0.061, 10.262], [-8.223, 1.749, 11.618], [-7.908, 4.352, 12.091], [-1.85, 2.714, 12.163], [-12.0, 4.32, 12.302], [-5.879, 2.672, 12.294], [-0.652, 0.806, 12.947], [-4.118, 5.583, 12.822], [-6.535, 0.447, 12.971], [-10.185, 1.232, 13.06], [-9.899, 3.694, 13.28], [-3.885, 3.108, 13.327], [-2.107, 4.454, 14.195], [-8.051, 2.582, 14.316], [-8.425, 5.424, 14.428], [-2.432, 1.545, 14.487], [-11.788, 2.649, 14.484], [-5.673, 4.318, 14.563], [-11.495, 5.392, 14.78], [-5.432, 1.539, 14.762], [-9.874, 1.287, 15.733], [-9.92, 3.809, 15.838], [-3.843, 5.687, 15.796], [-3.876, 3.167, 15.869], [-7.45, 3.913, 16.331], [-1.416, 3.144, 16.279], [-7.426, 1.194, 16.37], [-1.413, 5.79, 16.365], [-5.711, 2.605, 17.563], [-5.744, 5.425, 17.419], [-11.729, 4.414, 17.587], [-11.76, 1.593, 17.369], [-2.959, 4.406, 17.886], [-3.004, 1.555, 17.627], [-9.036, 5.438, 17.594], [-8.974, 2.583, 17.861], [-1.273, 2.926, 18.839], [-1.304, 5.976, 18.932], [-7.304, 4.08, 18.867], [-7.347, 1.019, 18.953], [-4.875, 4.066, 19.47], [-4.85, 1.047, 19.382], [-10.858, 5.98, 19.37], [-10.883, 2.954, 19.47], [-3.185, 2.599, 20.461], [-3.167, 5.441, 20.733], [-9.204, 4.434, 20.444], [-9.177, 1.584, 20.745], [-0.48, 4.411, 20.672], [-0.384, 1.592, 20.943], [-6.434, 5.412, 20.978], [-6.465, 2.599, 20.666], [-10.791, 3.246, 22.062], [-10.766, 5.747, 21.943], [-4.792, 3.874, 22.062], [-4.727, 1.244, 21.946]]}}], "notes_on_the_results": {"notes": ["at electron barriers under 0.28 eV the Fermi level is inside r²SCAN's own conduction band, whose electrons may hold the barrier up", "at hole barriers under 0.02 eV the Fermi level is inside r²SCAN's own valence band, whose holes may hold the barrier up", "in 1 of its 2 cells the two crystals have mixed, so the interface isn't abrupt: the barrier there is that of the mixed layer found, and not of the contact's own crystal and face, and the interface energy includes the heat of that reaction, as far as this thin cell and short search let it go", "the search could add or remove atoms at the chemical potentials given, as if from a reservoir, and the interface energy includes what that gained; had the two crystals been their only source, with pure elements left over, the same cells would give 0.52 J/m², or less if those elements reacted in turn"]}, "run_times": ["structure search with the learned potential PET-MAD, 3 runs (104 to 157 atoms): 434 to 980 s each on 16 vCPUs (AMD EPYC).", "r²SCAN relaxation in our DFT code, 2 runs (104 to 147 atoms): 210 to 429 s each on 16 vCPUs (Intel Xeon).", "r²SCAN single point in our DFT code (104 atoms): 573 s on 16 vCPUs (AMD EPYC).", "r²SCAN single point in our DFT code (147 atoms): 221 s on 16 vCPUs (AMD EPYC)."]}